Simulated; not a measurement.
{"formula": "Ba2NiUS5", "space_group": "Cmc2_1", "property": "relaxed structure and formation energy", "method": {"name": "r²SCAN+rVV10", "program": "dft", "known_error": "On compounds of Pa to Cm in our tests, with or without rVV10, it missed over 50 measured formation enthalpies by 0.07 to 0.08 eV per atom and 147 volumes by 2.2% on average. Its competing phases and elements may have used any of our builds. Put on one zero, their energies agreed within 0.13 meV per atom in nine of ten, but about one magnetic run in fifty ended in another state."}, "notes": ["A learned potential took the relaxation's first steps, and DFT finished it. No distortion of lower symmetry was looked for, except any that an order of spins or orbitals brings, so the crystal may be unstable against one.", "The values with spin–orbit coupling rest on a further run, with no atom moved and the spins started along c. All the others leave it out. With Pa to Cm we haven't tested the coupling's effect on the formation energy against measurement, and it can differ much between functionals and between programs.", "The hull is built from a list of measured and predicted phases of these elements, in the same method. Most of those were relaxed by a learned potential and then loosely by DFT, which in a few left the potential's cell as it was.", "In our tests the cohesive energies of 22 transition metals missed by 0.4 eV per atom on average, and a compound carries its elements' errors in proportion.", "In our tests the cohesive energies of Th to Cm missed by up to 1 eV per atom.", "The states at the Fermi level are averaged over about 0.1 eV.", "A label such as Ba1 counts that element's sites, in the structure's order.", "The formation energy is relative to bcc Ba, ferromagnetic fcc Ni, α-U and orthorhombic S₈.", "Our list of phases has no other structure of this formula, so none was compared.", "A partly filled 5f shell has several states in r²SCAN, and a calculation can end in one that is up to 0.1 eV per atom above the lowest, with another gap and another ranking of the magnetic orders.", "The moments on uranium are the spins alone, without the orbital moment, which opposes the spin and is usually as large or larger. The real moments on uranium, and their order, may be quite different, or they may vanish.", "Uranium has no stable isotope, so this crystal is radioactive.", "Without a U, r²SCAN+rVV10 can turn an insulating sulfide or selenide with moments into a metal, as r²SCAN did GaV₄S₈ in our tests, though most such metals had no gap in HSE06 either.", "r²SCAN+rVV10 can give a metal moments that are too large, or that the real one lacks, and can choose the wrong order."], "caution": "Some of these results are doubtful; see the notes after them.", "structure": {"cell": {"a": 4.142, "b": 17.337, "c": 12.765}, "sites": [["Ba", "4a", 0, 0.1212, 0], ["Ba", "4a", 0, 0.1148, 0.3594], ["Ni", "4a", 0, 0.4423, 0.0978], ["U", "4a", 0, 0.1922, 0.6883], ["S", "4a", 0, 0.0401, 0.6738], ["S", "4a", 0, 0.3132, 0.0468], ["S", "4a", 0, 0.3021, 0.3269], ["S", "4a", 0, 0.3423, 0.6799], ["S", "4a", 0, 0.5002, 0.9397]], "relaxed_in": "r²SCAN+rVV10", "before_relaxation": {"source": "a calculated one from the Alexandria database", "space_group": "Cmc2_1", "cell": {"a": 4.055, "b": 17.673, "c": 13.04}, "sites": [["Ba", "4a", 0, 0.1157, 0], ["Ba", "4a", 0, 0.1211, 0.3592], ["Ni", "4a", 0, 0.4296, 0.0849], ["U", "4a", 0, 0.1906, 0.6811], ["S", "4a", 0, 0.0467, 0.6623], ["S", "4a", 0, 0.3045, 0.0452], ["S", "4a", 0, 0.3071, 0.319], ["S", "4a", 0, 0.3377, 0.6794], ["S", "4a", 0, 0.4955, 0.9364]]}}, "values": {"formation_energy_eV_per_atom": -1.819, "energy_above_hull_meV_per_atom": 20, "cohesive_energy_eV_per_atom": 5.24, "band_gap_eV": 0.0, "states_at_fermi_level_per_eV_per_atom": 0.26, "unenhanced_sommerfeld_coefficient_mJ_per_K2_per_mol_of_atoms": 0.61, "density_g_per_cm3": 5.3, "volume_Å3_per_atom": 25.46, "magnetic_order": "antiferromagnetic", "kind_of_order_is_decided_in_this_method": false, "net_moment_μB_per_formula_unit": 0.0, "formation_energy_with_spin_orbit_eV_per_atom": -1.824, "band_gap_with_spin_orbit_eV": 0.0, "states_at_fermi_level_with_spin_orbit_per_eV_per_atom": 0.29, "dimensions_of_bonding": 3, "is_polar": true, "nearest_neighbours_Å": {"Ni–S": 2.25, "U–S": 2.6, "Ba–S": 3.05}, "neighbours": {"Ba1 and Ba2": "8 S at 3.05 to 3.58 Å [more S from 4.22 Å]", "Ni": "4 S (1 at 2.25, 2 at 2.31 and 1 at 2.33 Å) [NiS₄ tetrahedron, angles 100 to 128°]", "U": "6 S at 2.60 to 2.75 Å [US₆ octahedron, angles 82 to 99°]", "S1": "2 Ni at 2.31 Å (128° apart), 1 U at 2.64 Å and 2 Ba at 3.57 and 3.58 Å", "S2": "1 Ni at 2.33 Å, 2 U at 2.75 Å and 3 Ba (1 at 3.38 and 2 at 3.40 Å)", "S3": "2 U at 2.73 Å (99° apart) and 3 Ba (1 at 3.27 and 2 at 3.31 Å)", "S4": "1 U at 2.60 Å and 4 Ba (2 at 3.16 and 2 at 3.18 Å)", "S5": "1 Ni at 2.25 Å and 4 Ba at 3.05 Å"}, "shortest_distances_of_other_pairs_Å": {"Ni–U": 3.33, "Ba–Ni": 3.81}, "lowest_mixture_of_other_formulas": [{"formula": "Ba2US4", "space_group": "Pbam", "share_of_atoms": 0.778, "formation_energy_eV_per_atom": -2.22, "structure_is_from": "Alexandria"}, {"formula": "NiS", "space_group": "P6_3/mmc", "share_of_atoms": 0.222, "formation_energy_eV_per_atom": -0.506}], "energy_above_that_mixture_meV_per_atom": 20}, "notes_on_the_results": {"notes": ["Through its 8 S, Ba1 shares faces with 3 Ba, edges with 3 Ba, 2 Ni and 3 U, and corners with 4 Ba, 1 Ni and 3 U. Through its 8 S, Ba2 shares faces with 3 Ba, edges with 3 Ba, 2 Ni and 3 U, and corners with 4 Ba, 2 Ni and 3 U. Through its 4 S, Ni shares edges with 4 Ba and 2 U, and corners with 3 Ba and 2 Ni (Ni–S–Ni 128°). Through its 6 S, U shares edges with 6 Ba, 2 Ni and 2 U, and corners with 6 Ba.", "The magnetic order is undecided, since the lowest states are too close to rank with confidence.", "It has no gap, as the valence and conduction bands overlap, by at least 0.25 eV. r²SCAN puts the filled 5f levels of uranium too high and the empty ones too low, which can close a gap.", "With spin–orbit coupling it has no gap, as the valence and conduction bands overlap by at least 0.24 eV. Without it there is none, as they overlap by at least 0.25 eV. The two overlaps come from different k-points, so a change in them needn't all be the coupling's."]}, "run_times": {"relaxation_and_ground_state": ["The learned potential PET-OMat, first guess at the structure, which DFT may not use (18 atoms): 9 s on 4 vCPUs (AMD EPYC).", "r²SCAN+rVV10 single point (18 atoms, 24 k-points, spin-polarised): 65 s on 4 vCPUs (Intel Xeon).", "r²SCAN+rVV10 single point, 20 runs: from 15 s (18 atoms, 80 k-points, light settings) to 3.2 min (36 atoms, 96 k-points, spin-polarised) on 16 vCPUs, summing to 24 min.", "r²SCAN+rVV10 relaxation, 2 runs (spin-polarised): 16 min (18 atoms, 120 k-points, 9 steps) and 21 min (36 atoms, 24 k-points, 6 steps) on 16 vCPUs (Intel Xeon).", "r²SCAN+rVV10 single point with band energies, 2 runs (36 atoms, 96 k-points, spin-polarised): 1.8 min (bands at 12 k-points) and 3.5 min (bands at 86 k-points) on 16 vCPUs (Intel Xeon).", "r²SCAN+rVV10 single point with density of states (36 atoms, 24 k-points, 192-point k-mesh for the density of states, spin-polarised): 3.0 min on 16 vCPUs (Intel Xeon).", "r²SCAN+rVV10+SOC single point with density of states (36 atoms, 24 k-points, 192-point k-mesh for the density of states): 8.7 min on 16 vCPUs (Intel Xeon).", "r²SCAN+rVV10+SOC single point with band energies (36 atoms, 24 k-points, bands at 14 k-points): 2.8 min on 16 vCPUs (Intel Xeon).", "Together these used 22 vCPU-hours."]}}